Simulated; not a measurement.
{"formula": "LiLa2PdO6", "space_group": "P2_1/c", "property": "relaxed structure and formation energy", "method": {"name": "r²SCAN", "program": "dft", "known_error": "On oxides and halides in our tests, it missed measured formation enthalpies by 0.07 eV per atom and volumes by 1% on average. Its competing phases and elements may have used any of our builds. Put on one zero, their energies agreed within 0.13 meV per atom in nine of ten, but about one magnetic run in fifty ended in another state."}, "notes": ["A learned potential took the relaxation's first steps, and DFT finished it. No distortion of lower symmetry was looked for, except any that an order of spins or orbitals brings, so the crystal may be unstable against one.", "The hull is built from a list of measured and predicted phases of these elements, in the same method. Most of those were relaxed by a learned potential and then loosely by DFT, which in a few left the potential's cell as it was.", "In our tests the cohesive energies of 22 transition metals missed by 0.4 eV per atom on average, and a compound carries its elements' errors in proportion.", "The states at the Fermi level are averaged over about 0.1 eV.", "A label such as O1 counts that element's sites, in the structure's order.", "Our list of phases has no other structure of this formula, so none was compared.", "Without a U, r²SCAN can turn an insulating oxide or halide with moments into a metal.", "r²SCAN can give a metal moments that are too large, or that the real one lacks, and can choose the wrong order."], "values": {"formation_energy_eV_per_atom": -2.377, "energy_above_hull_meV_per_atom": 22, "cohesive_energy_eV_per_atom": 5.44, "band_gap_eV": 0.0, "states_at_fermi_level_per_eV_per_atom": 0.42, "unenhanced_sommerfeld_coefficient_mJ_per_K2_per_mol_of_atoms": 0.98, "density_g_per_cm3": 6.63, "volume_Å3_per_atom": 12.2, "magnetic_order": "ferromagnetic", "kind_of_order_is_decided_in_this_method": true, "net_moment_μB_per_formula_unit": 1.0, "dimensions_of_bonding": 3, "is_polar": false, "nearest_neighbours_Å": {"Pd–O": 1.97, "Li–O": 2.03, "La–O": 2.42}, "neighbours": {"Li": "6 O (2 at 2.03 and 4 at 2.09 Å) [LiO₆ octahedron]", "La": "8 O at 2.42 to 2.71 Å [2 more O at 3.16 to 3.25 Å]", "Pd": "6 O (4 at 1.97 and 2 at 1.98 Å) [PdO₆ octahedron]", "O1": "1 Pd at 1.98 Å, 1 Li at 2.09 Å and 3 La (1 at 2.42, 1 at 2.65 and 1 at 2.71 Å)", "O2": "1 Pd at 1.97 Å, 1 Li at 2.09 Å and 3 La (1 at 2.46, 1 at 2.66 and 1 at 2.70 Å)", "O3": "1 Pd at 1.97 Å, 1 Li at 2.03 Å and 2 La at 2.43 and 2.48 Å"}, "shortest_distances_of_other_pairs_Å": {"Li–La": 3.19, "La–Pd": 3.2, "La–La": 3.88, "Li–Pd": 3.9}, "lowest_mixture_of_other_formulas": [{"formula": "La2O2(O2)", "space_group": "C2/m", "share_of_atoms": 0.3, "formation_energy_eV_per_atom": -3.141, "structure_is_by_analogy": true}, {"formula": "Li2PdO3", "space_group": "C2/m", "share_of_atoms": 0.24, "formation_energy_eV_per_atom": -1.443, "structure_is_from": "the Materials Project"}, {"formula": "LiLa3PdO7", "space_group": "P2_1/c", "share_of_atoms": 0.24, "formation_energy_eV_per_atom": -2.772, "structure_is_by_analogy": true}, {"formula": "La2Pd2O7", "space_group": "Fd-3m", "share_of_atoms": 0.22, "formation_energy_eV_per_atom": -2.019, "structure_is_from": "Alexandria"}], "energy_above_that_mixture_meV_per_atom": 22}, "structure": {"cell": {"a": 5.53, "b": 5.652, "c": 9.568, "beta": 125.3}, "sites": [["Li", "2a", 0, 0, 0], ["La", "4e", 0.2392, 0.0521, 0.7488], ["Pd", "2d", 0.5, 0, 0.5], ["O", "4e", 0.1694, 0.1997, 0.4578], ["O", "4e", 0.2642, 0.7135, 0.4605], ["O", "4e", 0.33, 0.0167, 0.2542]], "relaxed_in": "r²SCAN", "before_relaxation": {"source": "a calculated one from the Alexandria database", "space_group": "P2_1/c", "cell": {"a": 5.544, "b": 5.832, "c": 9.601, "beta": 125.18}, "sites": [["Li", "2a", 0, 0, 0], ["La", "4e", 0.236, 0.066, 0.7492], ["Pd", "2d", 0.5, 0, 0.5], ["O", "4e", 0.1569, 0.1911, 0.4537], ["O", "4e", 0.2677, 0.7091, 0.4542], ["O", "4e", 0.3402, 0.0258, 0.2527]]}}, "notes_on_the_results": {"notes": ["Through its 6 O, Li shares faces with 2 La, edges with 4 La, and corners with 2 La and 6 Pd. Through its 8 O, La shares faces with 1 Li and 1 Pd, edges with 2 Li, 4 La and 2 Pd, and corners with 1 Li, 6 La and 1 Pd. Through its 6 O, Pd shares faces with 2 La, edges with 4 La, and corners with 6 Li and 2 La.", "The formation energy is relative to bcc Li, double hcp La, fcc Pd (ferromagnetic in r²SCAN, unlike the real metal; the moments lower that metal by about 10 meV per Pd atom) and O₂ molecules.", "The relaxed crystal is itself among the listed phases, one from Alexandria."]}, "run_times": {"relaxation_and_ground_state": ["The learned potential PET-MAD, first guess at the structure, which DFT may not use (20 atoms): 12 s on 4 vCPUs (AMD EPYC).", "r²SCAN single point (20 atoms, 36 k-points, spin-polarised): 21 s on 4 vCPUs (Intel Xeon).", "r²SCAN single point, 18 runs: from 8 s (20 atoms, 120 k-points, spin-polarised, light settings) to 4.6 min (40 atoms, 280 k-points, spin-polarised) on 16 vCPUs, summing to 17 min.", "r²SCAN relaxation, 6 runs (spin-polarised): from 29 s (20 atoms, 150 k-points, 5 steps) to 7.7 min (80 atoms, 140 k-points, 5 steps) on 16 vCPUs (Intel Xeon), summing to 19 min.", "r²SCAN single point with band energies, 2 runs (20 atoms, 560 k-points, spin-polarised): 85 s (bands at 25 k-points) and 2.4 min (bands at 272 k-points) on 16 vCPUs (Intel Xeon).", "Together these used 10 vCPU-hours."]}}